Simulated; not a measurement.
{"formula": "Ra2AgIO6", "space_group": "Fm-3m", "property": "relaxed structure and formation energy", "method": {"name": "r²SCAN", "program": "our DFT code", "known_error": "On oxides and halides in our tests, it missed measured formation enthalpies by 0.07 eV per atom and volumes by 1% on average."}, "notes": ["A learned potential took the relaxation's first steps, and DFT finished it. No distortion of lower symmetry was looked for, except any that an order of spins or orbitals brings, so the crystal may be unstable against one.", "The values with spin–orbit coupling rest on a further run, with no atom moved. All the others leave it out. In our tests on six compounds, our DFT code and VASP differed by 0.01 eV per atom on average in the coupling's effect on the formation energy.", "The hull is built from a list of measured and predicted phases of these elements, in the same method. Most of those were relaxed by a learned potential and then loosely by DFT, which in a few left the potential's cell as it was.", "In our tests the cohesive energies of 22 transition metals missed by 0.4 eV per atom on average, and a compound carries its elements' errors in proportion.", "Nearly all the compounds of Ra from which the hull is built are copies of like elements' compounds, so a missing competing phase is likelier than usual.", "Radium has no stable isotope, so this crystal is radioactive.", "r²SCAN puts Cu's and Ag's filled d levels too high, so such a compound's gap is typically 0.8 to 1.5 eV too narrow, and can close."], "structure": {"cell": {"a": 8.581}, "sites": [["Ag", "4a", 0, 0, 0], ["Ra", "8c", 0.25, 0.25, 0.25], ["I", "4b", 0.5, 0.5, 0.5], ["O", "24e", 0.2786, 0, 0]], "relaxed_in": "r²SCAN", "before_relaxation": {"source": "a guess, made by putting other elements into another crystal's structure, with its cell estimated from like compounds, by learned potentials and a fit to DFT's volumes", "space_group": "R-3", "cell": {"a": 6.172, "c": 14.736}, "sites": [["Ag", "3a", 0, 0, 0], ["Ra", "6c", 0, 0, 0.2499], ["I", "3b", 0, 0, 0.5], ["O", "18f", 0.0365, 0.5065, 0.2427]]}}, "values": {"formation_energy_eV_per_atom": -1.605, "energy_above_hull_meV_per_atom": 0, "cohesive_energy_eV_per_atom": 4.02, "band_gap_eV": 0.86, "gap_is_direct": true, "least_direct_gap_eV": 0.86, "density_g_per_cm3": 8.23, "volume_Å3_per_atom": 15.8, "magnetic_order": "none", "formation_energy_with_spin_orbit_eV_per_atom": -1.593, "band_gap_with_spin_orbit_eV": 0.84, "least_direct_gap_with_spin_orbit_eV": 0.84, "dimensions_of_bonding": 3, "is_polar": false, "nearest_neighbours_Å": {"I–O": 1.9, "Ag–O": 2.39, "Ra–O": 3.04}, "neighbours": {"Ag": "6 O at 2.39 Å [AgO₆ octahedron]", "Ra": "12 O at 3.04 Å [RaO₁₂ cuboctahedron]", "I": "6 O at 1.90 Å [IO₆ octahedron]", "O": "1 I at 1.90 Å, 1 Ag at 2.39 Å (I–O–Ag 180°) and 4 Ra at 3.04 Å"}, "shortest_distances_of_other_pairs_Å": {"Ag–Ra": 3.72}, "lowest_mixture_of_other_formulas": [{"formula": "Ra5I2O12", "space_group": "Pnma", "share_of_atoms": 0.76, "formation_energy_eV_per_atom": -1.982, "structure_is_by_analogy": true}, {"formula": "Ag5IO6", "space_group": "R-3c", "share_of_atoms": 0.24, "formation_energy_eV_per_atom": -0.265, "structure_is_from": "the Materials Project"}], "energy_above_that_mixture_meV_per_atom": -36}, "notes_on_the_results": {"notes": ["The crystal's relaxation began in space group R-3 with 10 atoms in the primitive cell, and ended within 0.03 Å of the higher symmetry of space group Fm-3m.", "Through its 6 O, Ag shares faces with 8 Ra, and corners with 6 I. Through its 12 O, Ra shares faces with 4 Ag, 6 Ra and 4 I, and corners with 12 Ra. Through its 6 O, I shares faces with 8 Ra, and corners with 6 Ag.", "The formation energy is relative to fcc Ag, bcc Ra, solid I₂ and O₂ molecules.", "No other structure of this formula was found to lie lower.", "The relaxed crystal is itself among the listed phases, one built by analogy with a form of Ba₂AgIO₆.", "No moments survive from a start with parallel spins.", "The band gap is direct, at Γ. The valence bands are as high at X, to within 0.01 eV."]}, "run_times": {"relaxation_and_ground_state": ["The learned potential PET-MAD, first guess at the structure, which DFT may not use (10 atoms): 10 s on 4 vCPUs (AMD EPYC).", "Our DFT code, r²SCAN single point, 3 runs (10 atoms): from 11 s (4×4×4 k-mesh) to 32 s (4×4×4 k-mesh, spin-polarised) on 4 vCPUs (Intel Xeon), summing to 56 s.", "Our DFT code, r²SCAN relaxation, 2 runs (10 atoms): 9 s (6×6×6 k-mesh, 2 steps) and 30 s (5×5×5 k-mesh, 11 steps) on 16 vCPUs (Intel Xeon).", "Our DFT code, r²SCAN single point with band energies, 2 runs (10 atoms, 5×5×5 k-mesh): 19 s (bands at 20 k-points) and 26 s (bands at 101 k-points) on 4 vCPUs (Intel Xeon).", "Our DFT code, r²SCAN+SOC single point with band energies (10 atoms, 4×4×4 k-mesh, bands at 9 k-points): 2.0 min on 4 vCPUs (Intel Xeon).", "Together these used 26 vCPU-minutes."]}}